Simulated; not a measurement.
{"formula": "GaN", "space_group": "P6_3mc", "property": "quasiparticle band gap", "method": {"name": "G₀W₀ from r²SCAN, without phonons or spin–orbit coupling, but for the values that name the coupling", "program": "dft", "known_error": "In our tests on 44 semiconductors without heavy atoms, none an oxide, G₀W₀ from r²SCAN missed the measured band gap by 0.15 eV on average, and was more often too wide."}, "notes": ["For the gap with spin–orbit coupling, each band edge is moved as the coupling moves it in r²SCAN.", "Excitons absorb light below this gap: by some tens of meV in a covalent semiconductor, by up to several tenths of an eV in an oxide, and by 1 to 4 eV where molecular ions or separate groups, such as NO₂⁻ or VO₄³⁻, hold them.", "The DFT code gives the quasiparticle levels, and our own scripts extrapolate them in plane waves and k-points and interpolate them onto a denser mesh of k-points."], "values": {"band_gap_eV": 3.5, "gap_type": "direct", "valence_top_at": "Γ", "conduction_bottom_at": "Γ", "least_direct_gap_eV": 3.5, "numerical_error_eV": 0.06, "quasiparticle_weight_at_valence_top": 0.79, "quasiparticle_weight_at_conduction_bottom": 0.82, "gap_between_the_same_states_in_r²SCAN_eV": 2.35, "gap_between_the_same_states_with_bare_exchange_eV": 10.0, "band_gap_with_spin_orbit_eV": 3.5, "least_direct_gap_with_spin_orbit_eV": 3.5}, "measured": ["The measured band gap is 3.5 eV, at 1.6 K, from photoluminescence excitation spectra, taken here to be of the form with space group P6_3mc (quoted by Mohn et al., Journal of Chemical Theory and Computation, 2026).", "A measured gap includes the effects of vibrations and of spin–orbit coupling, which usually narrow it, and an optical one is lower again by the exciton's binding. Where the gap is indirect, a value that isn't said to be direct or indirect may be the lowest direct gap.", "Measured: band gap 3.4 eV (hexagonal).", "Measured: band gap 3.5 eV (bulk).", "Measured: band gap 3.5 eV (wurtzite).", "Measured: band gap 3.39 eV (300 K).", "Measured: band gap 3.4 eV (2H).", "Measured: band gap 3.44 eV (2H, direct)."], "structure": {"cell": {"a": 3.183, "c": 5.183}, "sites": [["Ga", "2b", "1/3", "2/3", 0], ["N", "2b", "1/3", "2/3", 0.3769]], "relaxed_in": "r²SCAN", "starting_structure": "a calculated one from the Materials Project"}, "ground_state": {"method": "r²SCAN", "program": "dft", "energy_above_hull_meV_per_atom": 0, "band_gap_eV": 2.35, "magnetic_order": "none"}, "notes_on_the_results": {"notes": ["On 144 k-points, with the screening and the empty bands cut off at 100 eV, G₀W₀'s gap is an unconverged 3.29 eV. Extrapolating the mesh, from 75 and 144 points, changes that by +0.02 eV. Extrapolating the basis, by runs with harder PAW files and cutoffs of up to 400 eV on a coarser mesh, and by a remainder that is fitted to higher cutoffs in small cells, changes it by +0.19 eV. The numerical error is about ±0.06 eV, mostly from the basis.", "Spin–orbit coupling changes r²SCAN's gap by under 0.02 eV."]}, "run_times": {"this_property": ["G₀W₀@r²SCAN quasiparticle energies with their ground state, 6 runs (4 atoms): from 13 s (18 k-points, 121 bands, 100 eV screening cutoff) to 13 min (18 k-points, 852 bands, 400 eV screening cutoff) on 4 vCPUs (Intel Xeon), summing to 20 min.", "r²SCAN single point with band energies (4 atoms, 245 k-points, bands at 25 k-points): 7 s on 4 vCPUs (Intel Xeon).", "r²SCAN+SOC single point with band energies (4 atoms, 245 k-points, with a search for the band edges): 25 s on 4 vCPUs (Intel Xeon).", "Together these used 84 vCPU-minutes."]}}